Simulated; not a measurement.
{"formula": "MnTiO3", "space_group": "R-3", "property": "relaxed structure and ground state", "method": {"name": "HSEsol", "program": "dft", "in_general": "The crystal is relaxed with density functional theory in a plane-wave PAW code, using HSEsol, a hybrid of PBEsol with a quarter of exact exchange at short range, with spin. DFT starts from a learned potential's guess (PET-MAD or PET-OMat) where that lies near the starting structure, and from the starting structure too where the guess goes far. A few collinear magnetic orders are tried wherever a moment survives, and the relaxation keeps the starting symmetry unless such an order lowers it. All this is at 0 K, for perfectly ordered crystals, without zero-point energy, spin–orbit coupling, a Hubbard U or long-range dispersion forces. Here r²SCAN relaxes each crystal first and searches its magnetic orders. HSEsol then relaxes it again on a coarser k-mesh, and its energy is corrected to the usual mesh by the change that r²SCAN shows between the two. In HSE06, where we tested it, that leaves an error of about 2 meV per atom in an insulator, and up to 20 in a metal. Where both functionals give a crystal no moments and a gap of over 0.15 eV, and r²SCAN shows that the coarser mesh displaces its structure, that is corrected in the same way.", "caveats": ["HSEsol keeps HSE06's screening length, which HSE06's authors chose partly by its agreement with 13 solids' measured band gaps, and this crystal may have been among them."]}, "structure": {"cell": {"a": 5.082, "c": 14.139}, "sites": [["Mn", "6c", 0, 0, 0.1408], ["Ti", "6c", 0, 0, 0.3523], ["O", "18f", 0.0147, 0.3778, 0.9228]], "relaxed_in": "HSEsol", "starting_structure": "a measured one from the Crystallography Open Database", "before_relaxation": {"space_group": "R-3", "cell": {"a": 5.139, "c": 14.286}, "sites": [["Mn", "6c", 0, 0, 0.1398], ["Ti", "6c", 0, 0, 0.3522], ["O", "18f", 0.0133, 0.3759, 0.9241]]}}, "values": {"volume_Å3_per_atom": 10.54, "density_g_per_cm3": 4.75, "formation_energy_eV_per_atom": -2.835, "band_gap_eV": 3.55, "least_direct_gap_eV": 3.61, "magnetic_order": "antiferromagnetic", "net_spin_moment_μB_per_formula_unit": 0.0, "largest_atomic_spin_moment_μB": 4.13}, "measured": ["Measured at an unlisted temperature: a = 5.139 Å and c = 14.286 Å (Liferovich and Mitchell, Physics and Chemistry of Minerals, 2005; COD 9007384). The relaxed volume is 3.2% smaller. In the measured cell, the relaxed fractional coordinates put every atom within 0.03 Å of its measured place."], "notes_on_the_results": {"notes": ["Relaxed MnTiO₃: space group R-3, 10 atoms in the primitive cell, 10.54 Å³ per atom, 4.75 g/cm³", "Neighbours: Mn has 6 O (3 at 2.09 and 3 at 2.25 Å) [MnO₆ octahedron, angles 73 to 103°]. Ti has 6 O (3 at 1.86 and 3 at 2.06 Å) [TiO₆ octahedron, uneven bonds, angles 81 to 102°]. O has 2 Ti at 1.86 and 2.06 Å and 2 Mn at 2.09 and 2.25 Å. The shortest Ti–Ti distance is 2.98 Å, Mn–Ti 2.99 Å and Mn–Mn 3.02 Å.", "Formation energy: −2.835 eV per atom, from antiferromagnetic δ-Mn (space group Im-3m, not its usual form), ω-Ti (space group P6/mmm, ferrimagnetic in the lowest state that our search found in HSEsol, unlike the real metal; HSEsol puts this form 27 meV per atom lower than hcp Ti) and O₂ molecules.", "Magnetism: antiferromagnetic, with no net moment. Spins are opposed in all of the Mn–Mn pairs at 3.02 Å and in all at 3.98 Å. The spins form alternating (012) layers, 1.6 to 2.1 Å apart. The moments within atomic spheres, whose radii are about 0.4 of each atom's shortest bond and so grow with it, are Mn ±4.13 μB. r²SCAN searched the magnetic orders from eight collinear starts, and its best with opposed spins was then relaxed in HSEsol, as were parallel spins. In HSEsol it lies 42 meV per Mn below them. In r²SCAN itself, the best order with opposed spins lies 46 meV per Mn below parallel spins.", "r²SCAN had relaxed the crystal to 10.74 Å³ per atom.", "Band gap (HSEsol): 3.55 eV, indirect, from a point near k = (0.42, −0.03, 0.76) to a point near k = (0.1, 0.39, 0.66). The least direct gap is 3.61 eV, at a point near k = (0.06, 0.41, 0.14). On this structure r²SCAN's gap is 2.07 eV, and its least direct gap is 2.14 eV. Here k is in the reciprocal axes of the conventional cell."]}, "run_times": {"this_calculation": ["r²SCAN single point, 11 runs (spin-polarised): from 5 s (10 atoms, 4×4×4 k-mesh, light settings) to 24 s (20 atoms, 32 k-points, light settings) on 4 vCPUs, summing to 2.0 min.", "r²SCAN single point, 4 runs (10 atoms, 432 k-points, spin-polarised): 9 to 15 s each on 16 vCPUs, summing to 44 s.", "r²SCAN relaxation, 2 runs (10 atoms, 98 k-points, spin-polarised): 24 s (7 steps) and 38 s (8 steps) on 16 vCPUs (Intel Xeon).", "HSEsol single point, 4 runs (10 atoms, 4×4×4 k-mesh, spin-polarised): 32 to 41 s each on 16 vCPUs, summing to 2.4 min.", "PBEsol+U single point, 2 runs (10 atoms, 25 k-points, spin-polarised): 2 to 3 s each on 4 vCPUs (AMD EPYC).", "HSEsol relaxation, 2 runs (10 atoms, 4×4×4 k-mesh, spin-polarised, 6 steps): 3.0 to 3.5 min each on 16 vCPUs.", "r²SCAN single point with band energies, 3 runs (10 atoms, 432 k-points, spin-polarised): from 11 s (bands at 60 k-points) to 24 s (bands at 15 k-points) on 16 vCPUs, summing to 49 s.", "HSEsol single point with band energies (10 atoms, 4×4×4 k-mesh, bands at 4 k-points, spin-polarised): 54 s on 16 vCPUs (Intel Xeon).", "Together these used 3.4 vCPU-hours."]}}